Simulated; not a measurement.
{"formula": "FeB", "space_group": "Cmcm", "property": "magnetic ordering temperature, exchange couplings and magnons", "method": {"name": "r²SCAN linear response, with a classical Monte Carlo", "program": "The DFT code and UppASD 6.0.2"}, "notes": ["These values belong to the calculated collinear order, which may well not be the real one, and another order would have others.", "The spins are turned slightly, with all the electrons free to relax, and the energy is mapped on E = −Σ J e·e over pairs of unit vectors, so a positive J favours parallel spins.", "The Curie–Weiss temperature is much rougher than an ordering temperature, and can have the wrong sign where couplings compete.", "A coupling's neighbours are the number of such pairs that an atom of its first site has, on average.", "The remaining notes are on the crystal's structure and ground state.", "r²SCAN can give a metal moments that are too large, or that the real one lacks, and can choose the wrong order."], "caution": "Some of these results are doubtful; see the notes after them.", "values": {"curie_temperature_K": 788, "mean_field_temperature_K": 1100, "curie_weiss_temperature_K": 1100, "model_keeps_the_order": true, "magnon_bandwidth_meV": 556, "spin_wave_stiffness_meV_Å2": 407, "exchange_stiffness_pJ_per_m": 19, "mean_spins_with_what_they_induce_μB": {"Fe": 1.92}, "chief_couplings": [{"pair": "Fe–Fe", "distance_Å": 2.6, "neighbours": 4, "J_meV": 47.2}, {"pair": "Fe–Fe", "distance_Å": 2.65, "neighbours": 2, "J_meV": 40.0}, {"pair": "Fe–Fe", "distance_Å": 2.9, "neighbours": 2, "J_meV": 7.0}, {"pair": "Fe–Fe", "distance_Å": 2.92, "neighbours": 2, "J_meV": 23.7}, {"pair": "Fe–Fe", "distance_Å": 3.93, "neighbours": 4, "J_meV": -0.6}, {"pair": "Fe–Fe", "distance_Å": 4.06, "neighbours": 4, "J_meV": -5.0}, {"pair": "Fe–Fe", "distance_Å": 4.12, "neighbours": 4, "J_meV": -13.0}, {"pair": "Fe–Fe", "distance_Å": 4.91, "neighbours": 2, "J_meV": -8.6}]}, "measured": ["The measured magnetic order is ferromagnetic, by magnetic measurements, on a milled powder (Barinov et al., Physica Status Solidi (a), 1991).", "A real order can be non-collinear, or repeat over a longer distance than any of the few arrangements that are calculated.", "Measured on FeB (Pnma): Curie temperature 594 K.", "Measured on FeB (FeB type, Pnma): Curie temperature 598 K (bulk magnetic measurements).", "Measured on FeB (Pnma): Curie temperature 582 K.", "Measured on FeB (Pnma): Curie-Weiss temperature 625 K."], "structure": {"cell": {"a": 2.905, "b": 7.593, "c": 2.922}, "sites": [["Fe", "4c", 0, 0.1457, 0.25], ["B", "4c", 0, 0.4336, 0.25]], "relaxed_in": "r²SCAN", "starting_structure": "a calculated one from the Materials Project"}, "ground_state": {"method": "r²SCAN", "program": "dft", "energy_above_hull_meV_per_atom": 0, "magnetic_order": "ferromagnetic"}, "notes_on_the_results": {"notes": ["In this calculation it is a metal.", "All of one atom's couplings add up to: Fe +285 meV. The model fades them out between 12 and 24 Å, and each sum is of the faded ones, though the chief couplings are given whole.", "In the model this order is stable against every small turn, so no spiral, canting or other order lies lower.", "Couplings that oppose this order cancel 43% of those that favour it. The Monte Carlo's figure is sensitive to errors in that share.", "The magnons are from linear spin-wave theory without anisotropy. Their stiffness is the geometric mean of three principal values that run from 240 to 690 meV Å². The higher magnons would be broadened by the electrons' spin flips.", "The response is on a k-mesh of 4,131 points, with a smearing of 0.1 eV.", "A metal's distant couplings converge slowly. In our test on 142 metals of up to 16 atoms, by the force theorem, a k-mesh 1.5 times as fine, with the couplings faded out by 36 Å, changed the mean-field temperature by a median 1%. It changed those stiffnesses and magnon speeds that we would give as values by a median 3%, and one in ten by over 14%, and it reversed the order's stability against small turns in 9 of the metals."]}, "run_times": {"this_property": ["r²SCAN single point (4 atoms, 480 k-points, spin-polarised, light settings): 10 s on 4 vCPUs (AMD EPYC).", "r²SCAN single point with exchange couplings (4 atoms, 4,131 k-points, spin-polarised): 21 min on 4 vCPUs (Intel Xeon).", "UppASD, classical Heisenberg Monte Carlo temperature scan with the model's ground state and spin waves (2 spins and 3,606 couplings per cell, supercells of some thousands of spins): 13 min on 4 vCPUs (AMD EPYC).", "Together these used 2.3 vCPU-hours."]}}